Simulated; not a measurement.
{"material": "amorphous SiO₂/largely crystalline HfO₂ with an oxide layer of 75% Sn and 25% W", "family": "dipole layers between amorphous silica and largely crystalline hafnia", "design": {"dopant": "Sn", "codopant": "W", "share": 25}, "added_cations_1e14_per_cm2": {"Sn": 5.44, "W": 1.81}, "method": "Learned potentials made this structure. NEP89 quenched the two films, and PET-MAD relaxed them, and then, with every mass set to 25 u, melted the middle of the stack at 5000 K, held it at 3200 K for 4.5 ps, cooled it to 1400 K in 9 ps and then to 100 K, and relaxed it. r²SCAN at 500 eV (PAW, Γ point, dipole correction) then relaxed it for up to 12 steps, towards 0.12 eV/Å. Atoms tagged 0 stayed where the potentials put them, and those tagged 2 moved as one body. The undoped stacks' and crystalline oxides' values were calculated beforehand in the DFT code, with the same PAW files. A threshold shift is the vacuum step of a blank, which is the same stack with a layer of HfO₂, less this stack's.", "check_against_measurements": "This method missed its check: for six elements, differences between mean shifts were 0.32 V off, where 0.25 was allowed and predicting no change gives 0.44. That supports a large change's direction, and not its size. The other quantities are unchecked. No measured shift was compared for Sn. No measured shift was compared for W.", "limits": "There is no silicon channel, gate metal or fixed charge, and the layer was put at the interface by hand. The potentials have no explicit long-range electrostatics. PET-MAD's energies favour large dipoles more than r²SCAN's do, so it probably exaggerates differences between layers. The slab's free faces can set its gap. The melt's height is fixed by an assumed volume for each oxide, which the added thickness mostly repeats.", "note": "This is one small glass. Its step scatters from glass to glass by 0.6 to 1.2 V, depending on the layer, so only the mean of many is a prediction. A state's shares are as the DFT code divides it among the atoms, and another division would give other shares.", "zero_of_the_shifts": "The blank only adds HfO₂ to HfO₂, which should shift nothing, yet its vacuum step lies 0.26 ± 0.05 V from that of the stack with no layer, for an unknown cause. So the zero of these shifts is unsure by about that much, and those from the blank were mostly more negative than the measured ones. This layer's mean shift is negative from the blank and positive from the stack with no layer, so the calculation doesn't show which way it moves a threshold.", "threshold_shift_of_all_cells_V": {"mean": -0.111, "standard_error": 0.076, "cells": 116, "mean_from_the_stack_with_no_layer": 0.153}, "r2SCAN": {"vacuum_step_hafnia_less_silica_eV": -2.162, "slab_gap_eV": 2.179, "highest_filled_state_shares": {"O": 0.96, "Si": 0.01, "Hf": 0.02, "Sn": 0.01, "W": 0.0}, "lowest_empty_state_shares": {"O": 0.38, "Si": 0.0, "Hf": 0.07, "Sn": 0.0, "W": 0.54}, "threshold_shift_V": 1.246, "largest_force_left_eV_per_angstrom": 0.072, "dopants": {"Sn": {"effective_coordination_number": 5.21, "oxygen_bond_angstrom": 2.056, "share_of_its_oxygens_on_Si": 0.32, "share_of_its_oxygens_on_Hf": 0.56}, "W": {"effective_coordination_number": 4.95, "oxygen_bond_angstrom": 1.86, "share_of_its_oxygens_on_Si": 0.0, "share_of_its_oxygens_on_Hf": 0.82}}, "Si_O_Si_bridges": 44, "oxygens_on_one_Si": 9, "O_O_bonds": 0}, "structure_from_the_learned_potentials": {"cell_angstrom": [10.5, 10.5, 30.0], "elements": "O O O O O O O O O O Si O O Si O Si O Si Si Si O O Si O Si Si O O O O O O O O O Si Si Si Si O O O O Si Si Si Si O O O O O O Si O Si Si Si O Si Si O O O Si O O O O O O O O O Hf O O Hf O O O O Hf Hf O Hf Hf O O O O O O O Hf Hf Hf O O O Hf O O O O Hf O O O O O Hf Hf O O O O Hf O O O Hf Hf O O Hf Hf O O O Hf O Hf O O Hf Hf O Hf O Hf O O O Sn O O O O Sn Sn O Sn O O Sn O O W O O W O O O O O O Sn O", "tags": "11111101011001100110110011000111111010000000110010101101010001010100000021221212222211112112111112211221111222121222221121212211222221111121221111111111111111111111111111", "positions_angstrom": [[10.249, 7.962, 12.582], [3.138, 9.696, 14.543], [9.444, 9.954, 10.938], [1.306, 0.516, 10.189], [9.814, 5.514, 11.409], [2.822, 2.669, 14.079], [4.453, 9.65, 6.934], [7.907, 3.527, 12.514], [8.537, 1.467, 6.486], [8.135, 7.142, 10.455], [3.118, 6.153, 12.003], [7.376, 3.233, 5.173], [0.946, 4.693, 7.174], [6.601, 4.38, 13.015], [5.674, 0.149, 10.752], [6.876, 3.673, 9.096], [5.668, 2.308, 6.698], [5.512, 0.301, 12.342], [1.401, 2.142, 10.536], [7.638, 4.477, 6.214], [7.618, 4.633, 10.128], [6.975, 2.113, 9.584], [7.037, 1.801, 5.958], [3.736, 7.984, 8.993], [3.709, 2.954, 12.645], [10.427, 10.291, 9.696], [4.227, 7.091, 6.586], [0.634, 2.072, 6.766], [2.06, 8.692, 7.068], [7.723, 8.539, 12.538], [1.648, 6.542, 11.459], [4.054, 5.971, 10.685], [6.938, 0.821, 12.946], [0.021, 2.411, 11.39], [0.626, 5.698, 13.75], [10.15, 5.696, 7.198], [7.034, 7.332, 11.642], [1.544, 3.213, 7.504], [5.978, 0.838, 9.345], [6.539, 0.26, 5.581], [0.088, 8.867, 8.9], [5.784, 6.479, 8.563], [7.687, 3.846, 7.712], [4.573, 2.698, 7.824], [4.147, 8.555, 13.944], [4.826, 7.055, 9.76], [0.469, 8.68, 7.318], [9.09, 5.178, 6.073], [4.349, 1.302, 12.88], [5.279, 3.87, 8.738], [4.996, 7.762, 15.078], [10.352, 9.984, 6.542], [2.75, 2.559, 11.344], [9.224, 9.183, 12.343], [9.738, 0.863, 8.673], [0.298, 6.427, 12.347], [5.798, 6.813, 6.956], [8.83, 5.724, 10.143], [4.536, 1.378, 8.779], [9.944, 0.983, 7.072], [3.575, 8.362, 7.404], [5.739, 7.854, 10.825], [6.461, 5.6, 6.127], [8.192, 1.994, 15.062], [6.073, 9.755, 6.797], [5.233, 3.634, 12.466], [9.519, 5.755, 8.691], [6.605, 8.215, 6.645], [3.15, 3.108, 7.163], [6.627, 10.364, 8.213], [1.504, 2.949, 9.091], [10.481, 7.232, 6.801], [4.685, 1.407, 23.01], [4.668, 2.553, 19.103], [1.183, 8.128, 24.4], [1.18, 9.382, 22.817], [6.251, 7.958, 20.552], [6.431, 5.544, 23.299], [6.608, 1.472, 17.404], [1.185, 6.657, 23.012], [6.431, 4.169, 24.77], [8.179, 9.384, 22.817], [9.932, 5.545, 23.3], [4.684, 2.876, 24.401], [1.276, 5.255, 19.177], [1.306, 3.798, 20.725], [10.136, 1.371, 19.376], [9.975, 5.261, 21.197], [8.182, 6.66, 23.009], [6.403, 2.78, 20.942], [1.242, 10.48, 19.143], [1.186, 4.131, 22.82], [9.887, 8.001, 21.015], [3.173, 7.921, 20.525], [2.976, 1.309, 18.914], [1.16, 9.222, 20.66], [4.676, 3.9, 20.693], [2.934, 1.729, 24.827], [2.932, 4.17, 24.778], [2.992, 2.777, 20.943], [8.234, 3.798, 20.731], [9.928, 1.73, 24.827], [2.934, 6.98, 24.827], [8.334, 5.12, 19.194], [3.307, 5.342, 15.608], [6.622, 6.332, 19.176], [8.03, 9.403, 16.143], [6.432, 9.42, 24.775], [8.183, 1.412, 23.001], [4.682, 6.659, 23.008], [9.302, 10.475, 13.422], [9.93, 0.294, 23.3], [6.548, 3.329, 16.251], [6.431, 6.978, 24.826], [9.932, 6.98, 24.826], [4.688, 9.383, 22.815], [4.68, 4.132, 22.819], [2.932, 0.294, 23.3], [2.962, 10.433, 21.102], [10.084, 2.739, 20.943], [1.181, 1.407, 23.017], [4.731, 9.31, 20.73], [4.684, 8.128, 24.399], [4.498, 5.613, 19.435], [2.933, 9.421, 24.768], [8.182, 2.878, 24.396], [1.917, 4.438, 14.647], [6.505, 5.276, 21.049], [8.182, 4.136, 22.814], [6.437, 1.727, 24.824], [8.182, 8.129, 24.401], [9.931, 4.172, 24.771], [6.435, 0.292, 23.299], [2.808, 5.352, 21.157], [7.665, 10.15, 18.99], [9.926, 6.511, 19.654], [8.08, 9.04, 20.634], [10.016, 1.468, 17.237], [1.182, 2.88, 24.404], [6.416, 0.028, 21.176], [2.933, 5.542, 23.304], [9.927, 9.421, 24.772], [6.018, 5.111, 17.33], [0.826, 3.821, 16.321], [6.441, 9.702, 17.343], [6.72, 5.953, 12.446], [1.293, 2.52, 19.062], [8.623, 3.906, 16.723], [10.469, 2.753, 14.263], [9.194, 2.119, 12.857], [4.73, 6.425, 16.459], [5.191, 9.356, 12.976], [7.523, 0.098, 14.708], [8.295, 7.586, 19.125], [5.01, 2.559, 15.46], [6.435, 1.394, 19.411], [3.511, 7.368, 13.007], [4.858, 10.358, 18.976], [9.842, 2.809, 16.084], [5.624, 10.374, 15.555], [5.844, 7.757, 17.746], [2.736, 6.455, 19.438], [3.022, 1.112, 17.009], [3.199, 6.937, 17.788], [1.127, 7.656, 19.282], [3.015, 4.7, 12.779], [9.871, 10.494, 20.967], [8.294, 2.264, 19.365], [3.852, 0.996, 15.178], [6.642, 4.505, 14.619]]}, "structure_after_r2SCAN": {"cell_angstrom": [10.5, 10.5, 30.0], "elements": "O O O O O O O O O O Si O O Si O Si O Si Si Si O O Si O Si Si O O O O O O O O O Si Si Si Si O O O O Si Si Si Si O O O O O O Si O Si Si Si O Si Si O O O Si O O O O O O O O O Hf O O Hf O O O O Hf Hf O Hf Hf O O O O O O O Hf Hf Hf O O O Hf O O O O Hf O O O O O Hf Hf O O O O Hf O O O Hf Hf O O Hf Hf O O O Hf O Hf O O Hf Hf O Hf O Hf O O O Sn O O O O Sn Sn O Sn O O Sn O O W O O W O O O O O O Sn O", "tags": "11111101011001100110110011000111111010000000110010101101010001010100000021221212222211112112111112211221111222121222221121212211222221111121221111111111111111111111111111", "positions_angstrom": [[10.274, 7.987, 12.536], [3.13, 9.699, 14.483], [9.417, 9.97, 10.91], [1.303, 0.502, 10.189], [9.778, 5.533, 11.413], [2.827, 2.671, 14.023], [4.453, 9.65, 6.934], [7.894, 3.539, 12.454], [8.537, 1.467, 6.486], [8.136, 7.174, 10.412], [3.091, 6.152, 11.935], [7.376, 3.233, 5.173], [0.946, 4.693, 7.174], [6.592, 4.4, 12.927], [5.667, 0.11, 10.718], [6.876, 3.673, 9.096], [5.668, 2.308, 6.698], [5.508, 0.296, 12.293], [1.392, 2.129, 10.512], [7.638, 4.477, 6.214], [7.602, 4.655, 10.118], [6.972, 2.115, 9.598], [7.037, 1.801, 5.958], [3.736, 7.984, 8.993], [3.707, 2.966, 12.588], [10.422, 10.29, 9.684], [4.227, 7.091, 6.586], [0.634, 2.072, 6.766], [2.06, 8.692, 7.068], [7.736, 8.538, 12.524], [1.624, 6.52, 11.372], [4.061, 5.963, 10.654], [6.946, 0.813, 12.866], [-0.002, 2.416, 11.336], [0.661, 5.75, 13.711], [10.15, 5.696, 7.198], [7.039, 7.356, 11.6], [1.544, 3.213, 7.504], [5.978, 0.838, 9.345], [6.539, 0.26, 5.581], [0.088, 8.867, 8.9], [5.784, 6.479, 8.563], [7.687, 3.846, 7.712], [4.573, 2.698, 7.824], [4.117, 8.558, 13.86], [4.828, 7.06, 9.747], [0.469, 8.68, 7.318], [9.09, 5.178, 6.073], [4.363, 1.312, 12.836], [5.279, 3.87, 8.738], [5.008, 7.755, 14.953], [10.352, 9.984, 6.542], [2.742, 2.545, 11.314], [9.231, 9.192, 12.31], [9.738, 0.863, 8.673], [0.298, 6.447, 12.3], [5.798, 6.813, 6.956], [8.814, 5.74, 10.129], [4.536, 1.378, 8.779], [9.944, 0.983, 7.072], [3.575, 8.362, 7.404], [5.734, 7.871, 10.807], [6.461, 5.6, 6.127], [8.234, 2.006, 14.916], [6.073, 9.755, 6.797], [5.224, 3.647, 12.393], [9.519, 5.755, 8.691], [6.605, 8.215, 6.645], [3.15, 3.108, 7.163], [6.627, 10.364, 8.213], [1.504, 2.949, 9.091], [10.481, 7.232, 6.801], [4.749, 1.494, 22.794], [4.731, 2.557, 18.956], [1.247, 8.215, 24.184], [1.244, 9.468, 22.6], [6.311, 8.026, 20.369], [6.495, 5.63, 23.083], [6.683, 1.502, 17.248], [1.249, 6.743, 22.796], [6.495, 4.255, 24.554], [8.243, 9.47, 22.601], [9.996, 5.632, 23.084], [4.748, 2.963, 24.185], [1.357, 5.318, 18.939], [1.347, 3.88, 20.512], [10.183, 1.421, 19.203], [10.051, 5.343, 20.976], [8.246, 6.746, 22.793], [6.475, 2.859, 20.748], [1.27, 10.523, 18.954], [1.25, 4.217, 22.604], [9.954, 8.068, 20.804], [3.216, 8.005, 20.324], [3.004, 1.347, 18.795], [1.221, 9.269, 20.453], [4.739, 3.952, 20.495], [2.998, 1.815, 24.611], [2.996, 4.256, 24.562], [3.04, 2.868, 20.761], [8.304, 3.875, 20.528], [9.992, 1.817, 24.611], [2.998, 7.067, 24.611], [8.4, 5.181, 18.992], [3.353, 5.298, 15.533], [6.686, 6.384, 18.983], [8.037, 9.392, 16.037], [6.496, 9.507, 24.559], [8.247, 1.498, 22.785], [4.746, 6.745, 22.792], [9.32, 10.483, 13.38], [9.994, 0.381, 23.084], [6.574, 3.343, 16.119], [6.495, 7.064, 24.61], [9.996, 7.066, 24.61], [4.752, 9.47, 22.599], [4.744, 4.218, 22.602], [2.996, 0.381, 23.084], [3.042, 10.535, 20.854], [10.141, 2.814, 20.76], [1.245, 1.493, 22.8], [4.795, 9.352, 20.522], [4.748, 8.214, 24.183], [4.546, 5.665, 19.253], [2.997, 9.508, 24.552], [8.246, 2.965, 24.18], [1.93, 4.45, 14.571], [6.566, 5.346, 20.854], [8.246, 4.222, 22.598], [6.501, 1.814, 24.608], [8.246, 8.215, 24.185], [9.995, 4.258, 24.555], [6.499, 0.378, 23.083], [2.848, 5.442, 20.952], [7.748, 10.21, 18.818], [9.979, 6.59, 19.426], [8.145, 9.098, 20.441], [10.04, 1.462, 17.082], [1.246, 2.966, 24.188], [6.464, 0.111, 20.97], [2.997, 5.628, 23.088], [9.991, 9.508, 24.556], [6.075, 5.121, 17.211], [0.856, 3.837, 16.257], [6.444, 9.726, 17.216], [6.716, 5.969, 12.379], [1.343, 2.568, 18.89], [8.647, 3.931, 16.575], [10.488, 2.836, 14.148], [9.178, 2.133, 12.791], [4.789, 6.406, 16.31], [5.172, 9.358, 12.917], [7.547, 0.103, 14.619], [8.343, 7.651, 18.941], [5.04, 2.558, 15.354], [6.513, 1.449, 19.236], [3.456, 7.38, 12.936], [4.956, 10.34, 18.748], [9.88, 2.841, 15.963], [5.638, 10.391, 15.447], [5.897, 7.766, 17.58], [2.795, 6.52, 19.237], [3.049, 1.133, 16.896], [3.266, 7.01, 17.595], [1.187, 7.716, 19.081], [3.004, 4.698, 12.713], [9.928, 10.563, 20.793], [8.356, 2.335, 19.186], [3.861, 1.008, 15.066], [6.62, 4.552, 14.531]]}, "run_times": ["melt and quench of 2 cells with the learned potential PET-MAD, 64 runs (170 atoms): 2,104 to 5,144 s each on 4 vCPUs (AMD EPYC, Intel Xeon).", "r²SCAN relaxation, 128 runs (170 atoms): 124 to 938 s each on 16 vCPUs (AMD EPYC, Intel Xeon).", "HSE06 single point, 3 runs (170 atoms): 432 to 1,078 s each on 16 vCPUs (AMD EPYC, Intel Xeon)."]}